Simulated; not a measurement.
{"formula": "Cr2TiO5", "space_group": "Cmcm", "property": "magnetic ground state among collinear orders", "method": {"name": "r²SCAN+U (U = 1 eV on Cr and 1.4 eV on Ti)", "program": "dft", "known_error": "On oxides and halides with a U in our tests, it told rightly whether a magnet has a net moment or is an antiferromagnet in 158 of 184, missed measured ordered moments by 0.3 μB on average, and gave an order to 10 of 11 that really have none. Its competing phases and elements may have used one too. Put on one zero, their energies agreed within 0.13 meV per atom in nine of ten, but about one magnetic run in fifty ended in another state."}, "notes": ["The moments are spins alone, and a site's is that within a sphere whose radius is about 0.4 of its atom's shortest bond.", "In our tests on oxides, the gap in r²SCAN with a U missed measured ones by 0.5 eV on average, and was about as often too wide as too narrow."], "caution": "Some of these results are doubtful; see the notes after them.", "structure": {"cell": {"a": 3.831, "b": 9.549, "c": 9.668}, "sites": [["Cr", "8f", 0, 0.1431, 0.0583], ["Ti", "4c", 0, 0.8094, 0.25], ["O", "4c", 0, 0.2436, 0.25], ["O", "8f", 0, 0.0501, 0.6199], ["O", "8f", 0, 0.314, 0.5685]], "relaxed_in": "r²SCAN+U (U = 1 eV on Cr and 1.4 eV on Ti)", "starting_structure": "a calculated one from the Open Quantum Materials Database"}, "values": {"magnetic_order": "ferromagnetic", "kind_of_order_is_decided_in_this_method": true, "net_moment_μB_per_formula_unit": 6.0, "magnetisation_T": 0.79, "site_moments_μB": {"Cr": 2.4, "Ti": 0.09}, "list_of_orders": [{"order": "parallel spins", "energy_meV_per_magnetic_atom": 0}, {"order": "spins opposed in none of the Cr–Cr pairs at 2.96 Å, all at 3.02 Å, none at 3.71 Å and none at 3.83 Å", "energy_meV_per_magnetic_atom": 4.4}, {"order": "spins opposed in none of the Cr–Cr pairs at 2.96 Å, none at 3.02 Å, all at 3.71 Å and none at 3.83 Å", "energy_meV_per_magnetic_atom": 5.7}, {"order": "spins opposed in none of the Cr–Cr pairs at 2.96 Å, all at 3.02 Å, all at 3.71 Å and none at 3.83 Å", "energy_meV_per_magnetic_atom": 9.0}, {"order": "spins opposed in none of the Cr–Cr pairs at 2.96 Å, half at 3.02 Å, none at 3.71 Å and all at 3.83 Å", "energy_meV_per_magnetic_atom": 18.3}]}, "ground_state": {"method": "r²SCAN+U", "program": "dft", "energy_above_hull_meV_per_atom": 43}, "notes_on_the_results": {"notes": ["By their coarse meshes of k-points, the list's energies can be several meV off.", "The pairs that O bridges at over 140° are Cr–O–Cr at 3.83 Å (155°).", "This is the lowest state found from 15 collinear starts. The list's distances and energies, per Cr, are from rougher runs with fewer k-points, on the structure relaxed from parallel spins. With the two compared states relaxed and with the full k-points, the best other state lies 3.7 meV per Cr higher. The gap depends on the magnetic order: on the k-points of the final runs in r²SCAN+U, an order with opposed spins at +3.7 meV per Cr has a gap about 0.3 eV wider than the given order's. The list leaves out further states, from +9.8 up."]}}